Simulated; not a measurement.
{"formula": "YIr2GaB", "space_group": "Cmcm", "property": "orbital make-up of the electronic states", "method": {"name": "r²SCAN, with Löwdin's projections of the states", "program": "our DFT code", "known_error": "In our tests on 61 crystals, our DFT code and VASP agreed within 0.05 eV on a centre and 1 point on a share nine times in ten, but another choice of orbitals often changes a share by 10 to 60% of itself, and typically moves a centre by 0.1 eV, or by 0.3 for an early metal's d and 0.7 for a metal's p."}, "notes": ["Our DFT code projects the states on free atoms' orbitals, made orthogonal by Löwdin's method, and our own script averages over energy, so counts and shares are approximate.", "A shell's centre is the mean energy of the middle 80% of its filled states, over all its element's atoms, and its marks are the means around their 10% and 90% points. Its count includes its share of the bonds, so a formally empty shell has one too.", "Energies are from the Fermi level, and states are counted down to −12 eV, or −17 for Y 4d, Ga 4s, Ga 4p and B 2p. A shell may have gaps between its marks, so its centre is a mean and needn't be a level. Weight in a distant band can pull a mark far out, and the centre too.", "Densities of states are of both spins, and are converged to about 5%, except beside narrow peaks and in dips. Those at the Fermi level are averaged over about 0.1 eV, so beside a steep edge they take in its tail.", "The rest of the states lies in shells that aren't named, such as most elements' outer s, or in no orbital, as between the atoms. Most metals' empty p shells aren't projected on, so their neighbours' counts and shares take in part of that weight.", "The d shell of Y is wide enough to take in part of the neighbours' states, so its weight in the filled states and at the Fermi level can be too high.", "These states are calculated without spin–orbit coupling, which would split Ir 5d."], "structure": {"cell": {"a": 3.987, "b": 11.167, "c": 7.318}, "sites": [["Y", "4c", 0, 0.4506, 0.25], ["Ir", "8f", 0, 0.1654, 0.0604], ["Ga", "4c", 0, 0.7333, 0.25], ["B", "4a", 0, 0, 0]], "relaxed_in": "r²SCAN", "starting_structure": "a calculated one from the Alexandria database"}, "values": {"filled_shells": {"Y 4d": {"electrons_per_atom": 1.9, "centre_eV": -2.92, "lower_mark_eV": -7.7, "upper_mark_eV": -0.3}, "Ir 5d": {"electrons_per_atom": 7.9, "centre_eV": -3.22, "lower_mark_eV": -5.6, "upper_mark_eV": -0.9}, "Ga 4s": {"electrons_per_atom": 1.2, "centre_eV": -7.43, "lower_mark_eV": -9.3, "upper_mark_eV": -2.9}, "Ga 4p": {"electrons_per_atom": 2.4, "centre_eV": -3.53, "lower_mark_eV": -6.5, "upper_mark_eV": -0.7}, "B 2p": {"electrons_per_atom": 2.3, "centre_eV": -3.83, "lower_mark_eV": -5.5, "upper_mark_eV": -1.3}}, "states_at_the_fermi_level_per_eV_per_atom": 0.39, "mean_states_per_eV_per_atom_in_ranges_from_the_fermi_level": {"−1.5 to 0 eV": 0.63, "−0.3 to 0 eV": 0.56, "0 to 0.3 eV": 0.37, "0 to 1.5 eV": 0.31}, "shares_at_the_fermi_level_percent": {"Ir 5d": 41, "Y 4d": 24, "Ga 4p": 14, "B 2p": 10, "Ga 4s": 2, "the rest": 9}, "states_at_the_fermi_level_per_eV_per_atom_of_its_element": {"Y 4d": 0.47, "Ir 5d": 0.39, "Ga 4s": 0.038, "Ga 4p": 0.27, "B 2p": 0.2}}, "ground_state": {"method": "r²SCAN", "program": "our DFT code", "energy_above_hull_meV_per_atom": 61, "magnetic_order": "none"}, "notes_on_the_results": {"notes": ["Within 1.5 eV of the Fermi level the density of states, per eV and atom and averaged over about 0.1 eV, is highest (0.97) at −1.40 eV. Within 1.5 eV of the Fermi level it is lowest (0.24) at +0.80 eV."]}, "run_times": {"this_property": ["Our DFT code, r²SCAN single point with density of states (10 atoms, 500 k-points, 2,916-point k-mesh for the density of states): 45 s on 16 vCPUs (Intel Xeon)."]}}